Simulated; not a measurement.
{"fragment": "SiF2CH3", "formula": "SiCH3F2", "face": "MnP-type RhSi(011)", "about": "Part of a network of reactions for the thermal atomic layer deposition of RhSi on itself. The slab was cut from the crystal at rev-vdW-DF2's lattice (a = 5.570, b = 3.107, c = 6.393 Å), and is 7.0 Å thick, with its lowest 50% of atoms held and Si outermost. In rev-vdW-DF2 it had the lowest surface energy of 38 endings of 9 low-index faces that aren't polar, each in its smallest cell, at chemical potentials midway between those of the film's equilibria with its two neighbouring solids. In rev-vdW-DF2's tests of this slab with Cl, CO and an adatom, a finer k-mesh than the energies' moved an energy of adsorption by up to 0.02 eV (1.2%), and more held layers by 0.05 eV (3.8%), where the percentages are of those energies' mean size. The film is taken to be this form of the crystal, though it may grow in another, or be amorphous.", "method": "Plane-wave PAW DFT. rev-vdW-DF2 made the structures and vibrations, from starts that learned potentials proposed, and r²SCAN+rVV10, optB88-vdW and RPBE are single points on those structures. optB88-vdW is close kin to rev-vdW-DF2, so their agreement shows little, and RPBE has no dispersion, so it binds large fragments too weakly. A star marks what is adsorbed. Each fragment is alone in its cell on a clean face, where a film that grows is crowded and rough. Energies are electronic, with no zero-point energy unless they say so. The slab is Rh48Si48, with its lowest 48 atoms held, in a cell of 1.58 nm² by 25 Å, with a dipole correction. Its k-mesh is 2×2 shifted for structures and 2×2 shifted for energies, which are extrapolated from a Gaussian smearing of 0.2 eV. Each energy had a search for lower electronic states. rev-vdW-DF2's also tested for a magnet, and the other methods have spin only where it found one. Free molecules and solids were relaxed in rev-vdW-DF2 too, in cells and meshes of their own, and each method has one cutoff for them and the slab. Atoms count as bonded within 1.22 times the sum of their covalent radii plus 0.1 Å, and hollows of different stacking aren't told apart. Wavenumbers are with the slab held still, so by the reduced mass the stretch of a bond to one of its atoms is too low, by up to about half where that atom is much the lighter.", "search": "The learned potential PET-MAD relaxed 112 starts, which were made by docking it at random sites. It then tried 64 changes to the lowest. Another learned potential relaxed 144 more starts. DFT relaxed 5 of the proposed structures.", "known_errors": ["Against 9 binding energies of H, O and small molecules on Ru, Rh and Ir, derived from measurements, the mean absolute error was 0.33 eV (29% of the mean size) in rev-vdW-DF2, 0.49 (43%) in r²SCAN+rVV10, 0.33 (29%) in optB88-vdW and 0.29 (25%) in RPBE. In rev-vdW-DF2, all of them were too strong. RPBE's error is mostly that of NH₃ and two alkanes, which it binds too weakly or not at all. In rev-vdW-DF2, 7 differences between them of over 0.2 eV (0.61 on average) were 25% off, and 100% had the right sign. So rev-vdW-DF2 missed our pass mark (0.2 eV and 25%, with differences under 50% off and 85% right in sign). Trends between faces are barely tested. No measured case had a halogen, a precursor or a large ligand, or was on Mo or a compound.", "A random 75 early fragments were searched again, about three times as hard and from another seed. In rev-vdW-DF2 that found a state over 0.1 eV lower (3% of a mean formation energy) in 6 of them, by at most 0.8 eV. The larger ones among them had had about 50 to 65 starts on PET-MAD, where later ones have 112."], "first_starts_that_became_something_else_on_PET-MAD": {"SiFCH3* + F*": 4, "SiCH3* + 2 F*": 2, "CH3* + SiF2*": 2}, "formation_energy_eV": {"reaction": "CH4(g) + SiH4(g) + 2 HF(g) → SiF2CH3* + 3.5 H2(g)", "rev-vdW-DF2": -3.3, "r²SCAN+rVV10": -3.58, "optB88-vdW": -3.39, "RPBE": -2.18, "range": "1.40 eV, 45% of their mean size (0.28 eV without RPBE)", "signs": "agree"}, "in_rev-vdW-DF2": {"bonded": "Si to 1 Rh and 1 Si; F to 1 Si", "bonds_to_the_slab_Å": {"Si5–Rh(s)": [2.31], "Si5–Si(s)": [2.81], "F6–Si(s)": [1.95]}, "own_bonds_Å": {"C1–H2": 1.1, "C1–H3": 1.1, "C1–H4": 1.1, "C1–Si5": 1.86, "Si5–F6": 1.79, "Si5–F7": 1.62}, "bader_charge_e": -0.04, "bader_charges_e": {"C1": -0.73, "H2": 0.04, "H3": 0.03, "H4": 0.02, "Si5": 2.36, "F6": -0.89, "F7": -0.87}, "work_function_eV": {"clean": 4.84, "with_it": 4.67}, "d_band_centre_of_the_bonded_atoms_when_clean_eV": -2.06, "largest_move_of_a_slab_atom_Å": 0.19, "wavenumbers_cm-1": "42 76 90 137 156 193 196 234 293 373 483 702 753 769 816 1234 1392 1394 2936 3018 3027", "poses_and_their_eV_above_it_on_the_structures_mesh": [["Si to 1 Rh and 1 Si; F to 1 Si", 0.0], ["Si to 1 Rh", 0.01], ["Si to 1 Rh", 0.02]], "structure_Å": "C1 0.00 0.00 2.94; H2 -0.03 -0.48 3.93; H3 0.98 0.48 2.80; H4 -0.77 0.78 2.90; Si5 -0.27 -1.26 1.60; F6 -1.93 -1.85 1.93; F7 0.47 -2.60 2.16; Rh(s) -0.54 -0.68 -0.62; Si(s) -2.55 -1.85 0.08"}, "run_times": ["a search for a fragment's poses with the learned potential PET-MAD (103 atoms): 470 s on 16 vCPUs (AMD EPYC).", "relaxations with a learned potential, and not DFT (103 atoms): 30 s on one shared H100.", "rev-vdW-DF2 relaxation of a slab, 6 runs (96 to 103 atoms): 34 to 318 s each on 16 vCPUs (AMD EPYC).", "rev-vdW-DF2 single point on a slab, with a search for lower electronic states, 4 runs (96 to 103 atoms): 30 to 275 s each on 16 vCPUs (AMD EPYC).", "r²SCAN+rVV10 single point on a slab, with a search for lower electronic states, 2 runs (96 to 103 atoms): 138 to 187 s each on 16 vCPUs (AMD EPYC).", "optB88-vdW single point on a slab, with a search for lower electronic states, 2 runs (96 to 103 atoms): 26 to 55 s each on 16 vCPUs (AMD EPYC).", "RPBE single point on a slab, with a search for lower electronic states, 2 runs (96 to 103 atoms): 19 to 41 s each on 16 vCPUs (AMD EPYC).", "rev-vdW-DF2 force constants of an adsorbate by finite differences in the DFT code, 2 runs (103 atoms): 431 to 691 s each on 16 vCPUs (AMD EPYC)."]}